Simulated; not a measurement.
{"formula": "LiBSe2", "space_group": "I-42d", "property": "band gap", "method": {"name": "HSE06, without phonons or spin–orbit coupling, but for the values that name the coupling", "program": "dft", "known_error": "In our tests on 150 semiconductors to which it gave 1 to 4 eV, HSE06 missed the measured gap by 0.3 eV on average, and was up to about 1 eV too narrow in ionic ones."}, "structure": {"cell": {"a": 5.682, "c": 8.809}, "sites": [["Li", "4a", 0, 0, 0], ["B", "4b", 0, 0, 0.5], ["Se", "8d", 0.3167, 0.25, 0.125]], "relaxed_in": "r²SCAN", "starting_structure": "a calculated one, made by putting other elements into a structure from the Materials Project or the Crystallography Open Database and relaxing it with the learned potential PET-OMat"}, "values": {"band_gap_eV": 2.83, "gap_type": "direct", "valence_top_at": "Γ", "conduction_bottom_at": "Γ", "least_direct_gap_eV": 2.83, "band_gap_with_spin_orbit_eV": 2.79}, "ground_state": {"method": "r²SCAN", "program": "dft", "energy_above_hull_meV_per_atom": 9, "band_gap_eV": 2.42, "magnetic_order": "none"}, "notes_on_the_results": {"notes": ["The gap with spin–orbit coupling is HSE06's, less the 0.04 eV that the coupling takes from the gap in r²SCAN on this structure."]}, "run_times": {"this_property": ["HSE06 single point with band energies (8 atoms, 75 k-points, bands at 1 k-point): 21 s on 16 vCPUs (AMD EPYC).", "r²SCAN+SOC single point with band energies (8 atoms, 75 k-points, with a search for the band edges over many further k-points): 42 s on 16 vCPUs (Intel Xeon).", "Together these used 17 vCPU-minutes.", "Of these, the runs added for a study of the band edges with spin–orbit coupling (methods run: r²SCAN+SOC) used 11 vCPU-minutes.", "A calculation may also rest on runs that weren't added for it."]}}